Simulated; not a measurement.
{"material": "amorphous In₆₄Sn₃₆ oxide", "family": "amorphous oxide semiconductors", "design": {"base": "In", "second": "Sn", "second_percent": 36, "third": null, "third_percent": 0, "fourth": null, "fourth_percent": 0}, "nominal_atomic_percent": {"In": 23.88, "O": 62.69, "Sn": 13.43}, "method": "The learned potential PET-MAD-S 1.6 cooled 6 melts of about 100 atoms (starting temperature 3600 to 4000 K) at 80 to 89 K/ps, with its pressure corrected to DFT's, to 45% of their starting temperature, and then to 300 K in a few ps. r²SCAN+rVV10 then relaxed each glass's atoms and volume at 0 K. Springs kept the hot anions from pairing. So fast a quench leaves more disorder than a real glass has, and the composition may really crystallise or unmix. VASP then calculated the cells in r²SCAN+rVV10 at one k-point, without spin. A cell counts as relaxed if no force is over 0.15 eV/Å. A learned potential proposes how the ions follow a strain or a field, and directions in which it slides are pinned. That can leave one cell's modulus a fifth too high. The moduli are Voigt's averages, an upper bound. Neighbours are counted within 1.32 times the cation's usual distance to its three nearest anions, and their means are over the cations. The mean bond length averages each kind of bond's median. The formation energy is from the elements' crystals and molecules, whose runs had their own cutoff and k-meshes, with no correction. The electrons' responses are plain r²SCAN's. ε∞ is from our DFT code, by perturbation theory on a 3×3×3 mesh, with the cells as VASP had relaxed them. The ions' part of κ is VASP's, with Born charges from a finite field at one k-point. The spectrum is VASP's, of independent electrons on a 3×3×3 mesh, with the empty bands raised by HSE06's shift. Tauc's line is fitted where α is 30,000 to 200,000 per cm, and no gap is given where it ends well below the cells' lowest transitions. The index is at 633 nm, from our DFT code's ε∞, with that spectrum's dispersion.", "check_against_measurements": {"summary": "Against measurements on dense films and bulk glasses of oxides and oxynitrides, this method's mean error, and its root-mean-square error in a change, were: density 1% low and 5% (45 cases); Young's modulus 18% low and 21% (29 cases); index 1% high and 3% (34 cases); dielectric constant κ 3% low and 37% (76 cases); Tauc gap 13% low and 23% (31 cases, and 1 with no value). Over amorphous materials of all sorts, they were 1% high and 2% for 50 bond lengths, and 1% high and 13% for 53 coordination numbers. No formation energy or thermal conductivity was compared. Those cases had ε∞ from VASP's finite field at one k-point, so the index and κ with our DFT code's ε∞ haven't been compared with measurements.", "properties": {"density": {"bar": "met", "least_change_taken_as_resolved": "12%"}, "Young's modulus": {"bar": "missed, with an error in a change of 21% (23% among films), against a bar of 11% and 64% for predicting no change", "least_change_taken_as_resolved": "26%"}, "refractive index": {"bar": "missed, with an error in a change of 4.1% among films, against a bar of 3.5% and 19% for predicting no change", "least_change_taken_as_resolved": "7%"}, "dielectric constant κ": {"bar": "missed, with an error in a change of 37% (45% among films), against a bar of 15% and 90% for predicting no change", "least_change_taken_as_resolved": "57%"}, "mean bond length": {"bar": "missed, with an error in a change of 2.7% among films, against a bar of 2% and 22% for predicting no change", "least_change_taken_as_resolved": "4%"}, "mean coordination number": {"bar": "missed, with an error in a change of 13% (15% among films), against a bar of 10% and 69% for predicting no change", "least_change_taken_as_resolved": "17%"}}}, "density_g_per_cm3": {"mean": 6.727, "standard_error": 0.041, "cells": 6}, "youngs_modulus_gpa": {"mean": 119.078, "standard_error": 2.65, "cells": 6}, "refractive_index": {"mean": 2.178, "standard_error": 0.008, "cells": 4}, "static_dielectric_constant": {"mean": 15.266, "standard_error": 0.368, "cells": 4}, "mean_coordination": {"mean": 5.702, "standard_error": 0.01, "cells": 6}, "mean_bond_length_angstrom": {"mean": 2.122, "standard_error": 0.002, "cells": 6}, "formation_energy_ev_per_atom": {"mean": -1.773, "standard_error": 0.004, "cells": 6}, "reuss_lower_bound_on_youngs_modulus_gpa": 110.553, "neighbours": {"In": {"O": {"number": 5.653, "median_distance_angstrom": 2.157}}, "O": {"In": {"number": 2.153, "median_distance_angstrom": 2.157}, "Sn": {"number": 1.241, "median_distance_angstrom": 2.063}}, "Sn": {"O": {"number": 5.79, "median_distance_angstrom": 2.063}}}, "notes_on_the_results": {"remarks": ["HSE06's highest filled and lowest empty levels at Γ, which may be a defect's, lie 2.18, 2.00, 2.07, 2.26 eV apart in the cells. It puts the six levels on each side of the gap 1.09 eV further apart, on average, than r²SCAN does.", "No Tauc gap is given, since the fitted line ends below the cells' lowest transitions.", "The cells' own indices are 2.155, 2.192, 2.176, 2.187, and those cells' mean density is 6.751 g/cm³."]}, "run_times": ["melt and quench on the learned potential PET-MAD-S 1.6 (99 atoms): 5,874 s on 4 vCPUs (Intel Xeon).", "melt and quench on the learned potential PET-MAD-S 1.6, 2 runs (99 atoms): 2,923 to 5,347 s each on 16 vCPUs (AMD EPYC).", "r²SCAN response to a field in our DFT code, 4 runs (99 to 102 atoms): 30 to 36 s each on one H100."]}